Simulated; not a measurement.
{"formula": "ScSnNbO6", "space_group": "P4_2nm", "property": "Seebeck coefficient against doping and temperature", "of": {"carriers": "electrons"}, "method": {"name": "Boltzmann equation at a constant relaxation time, on HSE06's bands with spin–orbit coupling, as our own script fitted them to its levels and r²SCAN's", "program": "The DFT code and BoltzTraP2 26.3.1", "known_error": "In our only tests with gaps over 1 eV in r²SCAN, on three oxides and TiCoSb, whose gaps reach 2.2 eV, it fell short of all 14 measured coefficients, typically by a third. Our checks add no k-points between the lines that a note describes, so a value can occasionally be off by several times what they show, above all where many bands cross near an edge, as in a supercell."}, "notes": ["Each mass is that of one parabolic band with as many electrons and the same conductivity or Seebeck coefficient.", "The values without an axis are for grains of all orientations side by side.", "While one sign of carrier conducts, the coefficient depends on how the relaxation time changes with energy, and not on its length. The second set of values has scattering in proportion to the density of states, which in doped crystals missed measurements by more, nearly always falling short, and sometimes had the wrong sign.", "The highest power factor is sought among the dopings of 10¹⁷ to 10²¹ per cm³ that give the coefficient the carriers' own sign, and leave the Fermi level within 0.5 eV of the gap.", "Doping only moves the Fermi level in the static crystal's bands, which is crude at 10²¹ per cm³. Phonon drag and polarons are left out, and whether the crystal can be so doped or so heated isn't calculated.", "The remaining notes are on the crystal's structure and ground state.", "The gap in r²SCAN is typically 20 to 30% too narrow, by our tests."], "values": {"net_doping_per_cm3": [1e+18, 1e+19, 1e+20, 1e+21], "seebeck_coefficient_microvolt_per_K": {"300 K": [-522, -326, -148, -44], "600 K": [-620, -423, -232, -87], "900 K": [-680, -482, -288, -120]}, "seebeck_coefficient_with_scattering_by_density_of_states_microvolt_per_K": {"300 K": [-470, -275, -102, -6], "600 K": [-558, -361, -171, -23], "900 K": [-611, -413, -219, -50]}, "seebeck_coefficient_by_axis_microvolt_per_K": {"a": {"300 K": [-518, -322, -144, -45], "600 K": [-618, -420, -231, -98], "900 K": [-686, -488, -295, -137]}, "c": {"300 K": [-525, -329, -150, -43], "600 K": [-622, -424, -233, -81], "900 K": [-676, -478, -284, -110]}}, "conductivity_over_relaxation_time_1e18_per_ohm_m_s": {"300 K": [0.025, 0.25, 2.4, 19], "600 K": [0.023, 0.23, 2.2, 18], "900 K": [0.02, 0.2, 1.9, 15]}, "conductivity_over_relaxation_time_by_axis_1e18_per_ohm_m_s": {"a": {"300 K": [0.014, 0.14, 1.4, 9.9], "600 K": [0.013, 0.12, 1.2, 9.5], "900 K": [0.011, 0.11, 1.1, 8.7]}, "c": {"300 K": [0.047, 0.47, 4.6, 38], "600 K": [0.044, 0.43, 4.3, 34], "900 K": [0.037, 0.37, 3.6, 28]}}, "fermi_level_above_the_conduction_band_bottom_eV": {"300 K": [-0.09, -0.03, 0.05, 0.24], "600 K": [-0.24, -0.12, 0.01, 0.22], "900 K": [-0.42, -0.24, -0.06, 0.19]}, "conductivity_mass_in_electron_masses": {"300 K": [1.1, 1.1, 1.2, 1.5], "600 K": [1.2, 1.2, 1.3, 1.6], "900 K": [1.4, 1.4, 1.5, 1.8]}, "seebeck_mass_in_electron_masses": {"300 K": [1.3, 1.3, 1.3, 1.5], "600 K": [1.3, 1.3, 1.4, 1.5], "900 K": [1.4, 1.4, 1.4, 1.5]}, "highest_power_factor_over_relaxation_time_1e10_W_per_m_K2_s": {"300 K": 5.4, "600 K": 15, "900 K": 24}, "doping_at_that_power_factor_per_cm3": {"300 K": 1e+20, "600 K": 4e+20, "900 K": 6e+20}, "seebeck_coefficient_at_that_power_factor_microvolt_per_K": {"300 K": -130, "600 K": -137, "900 K": -157}, "gap_of_these_bands_eV": 3.75}, "structure": {"cell": {"a": 4.772, "c": 9.456}, "sites": [["Sc", "2a", 0, 0, 0], ["Sn", "2a", 0, 0, 0.3318], ["Nb", "2a", 0, 0, 0.668], ["O", "4c", 0.1896, 0.1896, 0.5033], ["O", "4c", 0.1944, 0.1944, 0.8227], ["O", "4c", 0.2032, 0.2032, 0.1692]], "relaxed_in": "r²SCAN", "starting_structure": "a calculated one from the Alexandria database"}, "ground_state": {"method": "r²SCAN", "program": "dft", "energy_above_hull_meV_per_atom": 47, "magnetic_order": "none"}, "notes_on_the_results": {"notes": ["The bands are r²SCAN's, corrected by a fit to HSE06's own levels at 36 k-points. Near the edges the fit misses a point that is left out of it by about 2 meV, on average.", "The bands have a gap of 3.75 eV, against a gap of 2.68 eV in r²SCAN with spin–orbit coupling.", "Within 0.3 eV of their bottom, the conduction bands have minima at Γ (one valley).", "The sums count the calculated bands' states within 1.2 eV of the band edges, with BoltzTraP2's limit on the Fermi function's argument (fd._FD_XMAX) set to 60. For the second set, our script finds the mean squared velocity at each energy in bins of 0.005 meV, on up to eight randomly shifted k-meshes.", "BoltzTraP2 interpolated the bands from 239 k-points that symmetry leaves distinct, and misses further points near the edges by about 1 meV. The crystal's lattice planes lie up to 9.5 Å apart, so each k-point near a band edge was put on a line of 12 across the zone, at right angles to those planes. As a check, the sums were repeated with lines of half as many, and with a Fourier series that is smoother from one line to the next, each time with other random shifts. That changes the given tables of Seebeck coefficients and conductivities by 4% or less, with a coefficient's size taken as at least 86 μV/K and at most 500."]}, "run_times": {"this_property": ["r²SCAN+SOC single point with band energies, 4 runs (18 atoms, 75 k-points): from 19 s (bands at 28 k-points) to 45 s (bands at 55 k-points) on 16 vCPUs (Intel Xeon), summing to 1.9 min.", "Gaussian-process model of a hybrid's correction to the bands, 3 runs: 2 s each on 4 vCPUs (Intel Xeon), summing to 6 s.", "HSE06+SOC single point with band energies, 2 runs (18 atoms, 18 k-points, light settings): 3.6 min (bands at 18 k-points) and 3.9 min (bands at 12 k-points) on 16 vCPUs (Intel Xeon).", "r²SCAN+SOC single point with band energies, 2 runs (18 atoms, 75 k-points, bands at 80 k-points): 58 to 61 s each on 16 vCPUs (Intel Xeon).", "BoltzTraP2, band interpolation and Boltzmann transport, 3 runs (18 atoms, 24 bands): from 35 s (165 irreducible k-points) to 43 s (239 irreducible k-points) on 4 vCPUs, summing to 1.9 min.", "BoltzTraP2, band interpolation and search for valleys (18 atoms, 24 bands, 85 irreducible k-points): 3 s on 4 vCPUs (Intel Xeon).", "Together these used 3.2 vCPU-hours."]}}